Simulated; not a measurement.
{"material": "amorphous SiO₂/largely crystalline HfO₂ with an oxide layer of 50% Ce and 50% Dy", "family": "dipole layers between amorphous silica and largely crystalline hafnia", "design": {"dopant": "Ce", "codopant": "Dy", "share": 50}, "added_cations_1e14_per_cm2": {"Ce": 3.63, "Dy": 3.63}, "method": "Learned potentials made this structure. NEP89 quenched the two films, and PET-MAD relaxed them, and then, with every mass set to 25 u, melted the middle of the stack at 5000 K, held it at 3200 K for 4.5 ps, cooled it to 1400 K in 9 ps and then to 100 K, and relaxed it. r²SCAN in our DFT code at 500 eV (PAW, Γ point, dipole correction) then relaxed it for up to 12 steps, towards 0.12 eV/Å. Atoms tagged 0 stayed where the potentials put them, and those tagged 2 moved as one body. The undoped stacks' and crystalline oxides' values were calculated beforehand in our DFT code, with the same PAW files. A threshold shift is the vacuum step of a blank, which is the same stack with a layer of HfO₂, less this stack's. The learned potential is poor for open 4f shells, so it melted Y in place of Dy, and only the DFT relaxation tells the two apart. There Dy is trivalent, with its 4f electrons held in the core, so their levels are left out of the gap.", "check_against_measurements": "This method missed its check: for six elements, differences between mean shifts were 0.32 V off, where 0.25 was allowed and predicting no change gives 0.44. That supports a large change's direction, and not its size. The other quantities are unchecked. No measured shift was compared for Ce. Measured with Dy alone, in other stacks: about −0.25 V from a 1 nm cap, of which an unknown share reached the interface (Van Elshocht et al., Journal of Vacuum Science and Technology B 27, 209, 2009).", "limits": "There is no silicon channel, gate metal or fixed charge, and the layer was put at the interface by hand. The potentials have no explicit long-range electrostatics. PET-MAD's energies favour large dipoles more than r²SCAN's do, so it probably exaggerates differences between layers. The slab's free faces can set its gap. The melt's height is fixed by an assumed volume for each oxide, which the added thickness mostly repeats.", "note": "This is one small glass. Its step scatters from glass to glass by 0.6 to 1.2 V, depending on the layer, so only the mean of many is a prediction. A state's shares are as our DFT code divides it among the atoms, and another division would give other shares.", "caution": "Some of these results are doubtful; see the notes after them.", "zero_of_the_shifts": "The blank only adds HfO₂ to HfO₂, which should shift nothing, yet its vacuum step lies 0.26 ± 0.05 V from that of the stack with no layer, for an unknown cause. So the zero of these shifts is unsure by about that much, and those from the blank were mostly more negative than the measured ones.", "threshold_shift_of_all_cells_V": {"mean": -0.493, "standard_error": 0.064, "cells": 121, "mean_from_the_stack_with_no_layer": -0.224}, "r2SCAN": {"vacuum_step_hafnia_less_silica_eV": -1.488, "slab_gap_eV": 1.341, "highest_filled_state_shares": {"O": 0.95, "Si": 0.02, "Hf": 0.01, "Dy": 0.01, "Ce": 0.01}, "lowest_empty_state_shares": {"O": 0.04, "Si": 0.0, "Hf": 0.0, "Dy": 0.0, "Ce": 0.96}, "threshold_shift_V": -0.192, "largest_force_left_eV_per_angstrom": 0.116, "dopants": {"Ce": {"effective_coordination_number": 3.97, "oxygen_bond_angstrom": 2.152, "share_of_its_oxygens_on_Si": 0.31, "share_of_its_oxygens_on_Hf": 0.62}, "Dy": {"effective_coordination_number": 5.45, "oxygen_bond_angstrom": 2.275, "share_of_its_oxygens_on_Si": 0.29, "share_of_its_oxygens_on_Hf": 0.76}}, "Si_O_Si_bridges": 39, "oxygens_on_one_Si": 18, "O_O_bonds": 0}, "structure_from_the_learned_potentials": {"cell_angstrom": [10.5, 10.5, 30.0], "elements": "O O Si O O Si O Si Si O O O Si O O O O O O O O O O Si O O O O O Si Si O Si Si O O O O Si O O O O Si Si O Si Si Si O O Si Si O Si O O O Si O O O Si O Si O O Si O O O Si O O Hf O O O Hf O Hf O O O O O O Hf O O Hf O O O O O Hf O Hf O Hf O Hf O Hf Hf O Hf Hf Hf O Hf O O Hf O O Hf O Hf O Hf O O O O O O O O Hf Hf O Hf O O O O Hf O Hf O O O O Dy O O O O Ce Ce O O O Dy O Ce O Ce O O O Dy O Dy", "tags": "1011100100000111101111000110011001011110001000101000001011010010000110101212212112111221121111211222112222122221212121221122122111121112222112121111111111111111111111", "positions_angstrom": [[7.86, 7.991, 12.499], [4.267, 9.809, 9.027], [2.687, 2.863, 10.767], [5.926, 2.395, 15.366], [4.172, 9.411, 13.016], [1.011, 0.326, 6.98], [6.202, 9.382, 7.107], [9.753, 0.554, 14.614], [4.406, 6.244, 7.449], [1.91, 1.123, 5.878], [3.037, 5.492, 7.839], [6.726, 3.792, 5.419], [10.164, 8.204, 6.867], [1.136, 7.008, 10.306], [0.28, 4.03, 13.669], [1.455, 2.539, 11.789], [9.351, 3.27, 11.577], [7.624, 4.59, 7.837], [2.097, 9.555, 10.686], [1.572, 6.268, 15.786], [3.994, 3.407, 11.493], [3.027, 1.382, 10.123], [8.337, 10.475, 8.097], [10.288, 6.881, 9.409], [7.386, 8.302, 9.146], [2.053, 3.861, 9.612], [8.871, 9.911, 13.879], [5.408, 3.419, 7.701], [9.9, 5.67, 8.403], [3.995, 7.869, 12.523], [6.376, 9.451, 17.528], [10.489, 1.35, 7.685], [3.357, 1.663, 6.405], [1.32, 8.265, 11.31], [8.288, 2.269, 6.766], [2.331, 7.79, 12.465], [6.197, 5.073, 14.238], [4.504, 6.4, 16.035], [9.254, 8.543, 13.071], [9.252, 4.658, 5.915], [2.946, 2.609, 7.686], [0.332, 9.541, 6.254], [9.62, 4.503, 16.515], [2.288, 4.052, 8.014], [7.985, 3.82, 6.447], [8.599, 2.178, 9.401], [7.989, 2.866, 10.765], [4.647, 9.438, 7.486], [2.831, 10.416, 9.524], [0.233, 6.815, 6.232], [1.908, 10.267, 8.204], [6.268, 4.406, 8.69], [8.918, 1.454, 8.004], [4.84, 5.424, 6.083], [4.005, 7.959, 16.301], [10.433, 8.205, 8.481], [9.988, 7.518, 14.1], [6.906, 4.13, 10.179], [7.622, 9.087, 7.761], [9.077, 6.738, 10.469], [4.16, 0.255, 6.633], [5.475, 5.844, 8.657], [0.079, 2.881, 12.6], [4.175, 7.852, 7.239], [10.364, 5.351, 6.87], [8.543, 8.26, 6.708], [1.026, 4.237, 7.013], [4.697, 5.564, 14.624], [3.758, 4.215, 14.569], [4.233, 2.712, 5.489], [7.007, 2.171, 11.797], [5.255, 3.833, 6.104], [3.739, 0.941, 17.258], [6.759, 0.783, 24.521], [7.267, 2.465, 20.325], [6.762, 4.283, 24.53], [1.508, 0.781, 24.521], [5.519, 0.726, 20.912], [2.803, 9.524, 24.152], [0.424, 6.221, 18.86], [4.284, 7.574, 19.474], [9.529, 2.531, 22.762], [2.508, 0.375, 19.545], [8.176, 7.785, 20.537], [0.753, 4.247, 20.764], [9.2, 7.783, 24.573], [6.807, 6.03, 22.569], [3.966, 2.39, 15.816], [2.688, 8.065, 20.552], [6.804, 9.533, 22.564], [7.174, 5.929, 20.412], [0.484, 10.174, 15.369], [2.842, 8.741, 15.417], [0.353, 9.351, 18.608], [6.808, 2.539, 22.567], [5.786, 6.289, 18.904], [0.654, 7.891, 15.634], [1.556, 6.027, 22.569], [2.806, 2.527, 24.155], [6.76, 7.784, 24.522], [7.013, 9.488, 20.461], [5.787, 4.299, 20.778], [8.055, 9.53, 24.147], [4.276, 9.526, 22.762], [0.142, 0.781, 23.047], [8.056, 2.529, 24.151], [6.72, 0.412, 17.068], [8.056, 6.03, 24.154], [2.804, 6.025, 24.156], [0.141, 7.78, 23.048], [3.949, 7.777, 24.579], [4.42, 1.002, 19.207], [3.954, 4.275, 24.581], [1.935, 1.977, 15.586], [5.39, 7.777, 23.051], [8.344, 5.992, 18.613], [4.278, 6.027, 22.768], [7.436, 2.211, 16.769], [1.507, 7.777, 24.524], [0.144, 4.28, 23.052], [0.204, 7.794, 20.894], [1.253, 9.539, 20.412], [9.2, 0.777, 24.572], [9.527, 9.531, 22.756], [3.378, 8.031, 17.78], [3.948, 0.772, 24.574], [1.558, 2.537, 22.568], [3.941, 1.508, 13.871], [8.06, 0.626, 20.503], [0.429, 0.817, 20.984], [1.547, 6.205, 20.459], [5.395, 4.279, 23.055], [3.509, 2.715, 19.9], [1.614, 2.383, 20.373], [9.561, 7.554, 16.79], [4.28, 2.53, 22.768], [1.554, 9.528, 22.565], [9.203, 4.278, 24.575], [5.389, 0.777, 23.049], [5.62, 7.839, 20.988], [9.483, 7.736, 18.84], [1.511, 4.28, 24.529], [3.432, 3.813, 17.146], [9.528, 6.03, 22.765], [5.523, 8.665, 16.403], [1.455, 0.721, 17.347], [4.933, 7.585, 11.238], [5.386, 9.537, 18.919], [0.844, 2.491, 18.54], [10.445, 8.855, 11.954], [2.573, 0.058, 13.725], [7.012, 7.084, 10.788], [8.385, 2.517, 18.559], [10.428, 1.408, 13.388], [8.338, 4.228, 20.579], [5.47, 3.042, 13.058], [8.99, 1.511, 15.658], [4.721, 4.345, 18.664], [5.874, 2.367, 18.726], [8.002, 5.753, 16.26], [6.854, 4.28, 16.999], [3.305, 5.754, 19.665], [7.66, 8.853, 18.326], [1.244, 4.211, 15.511], [4.276, 6.718, 13.588], [9.779, 4.195, 18.82]]}, "structure_after_r2SCAN": {"cell_angstrom": [10.5, 10.5, 30.0], "elements": "O O Si O O Si O Si Si O O O Si O O O O O O O O O O Si O O O O O Si Si O Si Si O O O O Si O O O O Si Si O Si Si Si O O Si Si O Si O O O Si O O O Si O Si O O Si O O O Si O O Hf O O O Hf O Hf O O O O O O Hf O O Hf O O O O O Hf O Hf O Hf O Hf O Hf Hf O Hf Hf Hf O Hf O O Hf O O Hf O Hf O Hf O O O O O O O O Hf Hf O Hf O O O O Hf O Hf O O O O Dy O O O O Ce Ce O O O Dy O Ce O Ce O O O Dy O Dy", "tags": "1011100100000111101111000110011001011110001000101000001011010010000110101212212112111221121111211222112222122221212121221122122111121112222112121111111111111111111111", "positions_angstrom": [[7.817, 7.986, 12.474], [4.267, 9.809, 9.027], [2.717, 2.877, 10.742], [5.956, 2.39, 15.234], [4.199, 9.384, 12.945], [1.011, 0.326, 6.98], [6.202, 9.382, 7.107], [9.786, 0.513, 14.504], [4.406, 6.244, 7.449], [1.91, 1.123, 5.878], [3.037, 5.492, 7.839], [6.726, 3.792, 5.419], [10.164, 8.204, 6.867], [1.153, 7.01, 10.287], [0.292, 3.979, 13.678], [1.511, 2.55, 11.791], [9.393, 3.305, 11.545], [7.624, 4.59, 7.837], [2.106, 9.578, 10.692], [1.587, 6.203, 15.619], [4.05, 3.42, 11.414], [3.04, 1.387, 10.116], [8.337, 10.475, 8.097], [10.288, 6.881, 9.409], [7.386, 8.302, 9.146], [2.05, 3.865, 9.608], [8.857, 9.884, 13.814], [5.408, 3.419, 7.701], [9.9, 5.67, 8.403], [3.974, 7.852, 12.421], [6.404, 9.414, 17.338], [10.489, 1.35, 7.685], [3.357, 1.663, 6.405], [1.301, 8.282, 11.271], [8.288, 2.269, 6.766], [2.299, 7.83, 12.456], [6.245, 5.084, 14.135], [4.503, 6.378, 15.89], [9.238, 8.533, 12.979], [9.252, 4.658, 5.915], [2.946, 2.609, 7.686], [0.332, 9.541, 6.254], [9.593, 4.438, 16.405], [2.288, 4.052, 8.014], [7.985, 3.82, 6.447], [8.599, 2.178, 9.401], [8.025, 2.874, 10.755], [4.647, 9.438, 7.486], [2.837, 10.426, 9.513], [0.233, 6.815, 6.232], [1.908, 10.267, 8.204], [6.268, 4.406, 8.69], [8.918, 1.454, 8.004], [4.84, 5.424, 6.083], [4.021, 7.948, 16.128], [10.433, 8.205, 8.481], [10.024, 7.492, 13.945], [6.909, 4.12, 10.181], [7.622, 9.087, 7.761], [9.081, 6.729, 10.472], [4.16, 0.255, 6.633], [5.475, 5.844, 8.657], [0.11, 2.873, 12.563], [4.175, 7.852, 7.239], [10.364, 5.351, 6.87], [8.543, 8.26, 6.708], [1.026, 4.237, 7.013], [4.724, 5.539, 14.49], [3.832, 4.172, 14.43], [4.233, 2.712, 5.489], [7.081, 2.131, 11.782], [5.255, 3.833, 6.104], [3.767, 0.903, 17.068], [6.792, 0.752, 24.32], [7.264, 2.425, 20.15], [6.795, 4.251, 24.33], [1.54, 0.75, 24.321], [5.54, 0.696, 20.711], [2.836, 9.492, 23.952], [0.448, 6.178, 18.667], [4.311, 7.547, 19.278], [9.562, 2.5, 22.561], [2.524, 0.341, 19.334], [8.204, 7.759, 20.349], [0.776, 4.207, 20.556], [9.233, 7.752, 24.373], [6.84, 5.998, 22.369], [3.982, 2.362, 15.646], [2.718, 8.027, 20.361], [6.837, 9.502, 22.363], [7.182, 5.911, 20.226], [0.532, 10.116, 15.204], [2.854, 8.72, 15.243], [0.392, 9.31, 18.401], [6.841, 2.508, 22.367], [5.804, 6.259, 18.702], [0.69, 7.836, 15.476], [1.588, 5.996, 22.369], [2.839, 2.496, 23.954], [6.792, 7.753, 24.322], [7.038, 9.454, 20.272], [5.793, 4.271, 20.571], [8.088, 9.498, 23.947], [4.308, 9.494, 22.561], [0.174, 0.75, 22.847], [8.089, 2.498, 23.951], [6.771, 0.371, 16.884], [8.089, 5.998, 23.954], [2.837, 5.993, 23.956], [0.174, 7.748, 22.848], [3.982, 7.746, 24.379], [4.438, 0.966, 19.015], [3.987, 4.244, 24.381], [1.99, 1.859, 15.346], [5.423, 7.746, 22.851], [8.362, 5.962, 18.447], [4.311, 5.996, 22.568], [7.467, 2.178, 16.632], [1.54, 7.745, 24.324], [0.177, 4.249, 22.851], [0.231, 7.764, 20.682], [1.29, 9.501, 20.221], [9.233, 0.746, 24.372], [9.56, 9.5, 22.555], [3.39, 8.044, 17.601], [3.981, 0.74, 24.374], [1.591, 2.506, 22.367], [4.017, 1.466, 13.706], [8.072, 0.594, 20.306], [0.46, 0.78, 20.778], [1.579, 6.17, 20.258], [5.428, 4.248, 22.855], [3.531, 2.674, 19.71], [1.634, 2.343, 20.164], [9.588, 7.478, 16.617], [4.313, 2.498, 22.567], [1.587, 9.497, 22.365], [9.236, 4.247, 24.374], [5.422, 0.746, 22.849], [5.648, 7.806, 20.786], [9.523, 7.705, 18.666], [1.544, 4.248, 24.329], [3.357, 3.759, 16.978], [9.561, 5.999, 22.565], [5.543, 8.641, 16.203], [1.49, 0.648, 17.183], [4.856, 7.586, 11.104], [5.418, 9.506, 18.721], [0.882, 2.467, 18.311], [10.406, 8.888, 11.851], [2.595, 0.072, 13.573], [6.988, 7.067, 10.762], [8.399, 2.484, 18.406], [10.424, 1.365, 13.264], [8.336, 4.202, 20.407], [5.531, 3.041, 12.965], [9.077, 1.468, 15.586], [4.728, 4.309, 18.474], [5.892, 2.322, 18.519], [7.977, 5.745, 16.157], [6.839, 4.252, 16.881], [3.324, 5.731, 19.442], [7.683, 8.775, 18.102], [1.222, 4.133, 15.54], [4.288, 6.661, 13.427], [9.784, 4.158, 18.68]]}, "notes_on_the_results": {"known_limit": "Where our DFT code holds a lanthanide's 4f shell in the core, it uses pslibrary's PAW files with an added f projector. That projector was set by agreement with VASP, so a repeat in VASP isn't wholly independent. "}, "run_times": ["melt and quench of 2 cells with the learned potential PET-MAD, 64 runs (166 atoms): 2,069 to 6,482 s each on 4 vCPUs (AMD EPYC, Intel Xeon).", "r²SCAN relaxation in our DFT code, 128 runs (166 atoms): 449 to 12,205 s each on 16 vCPUs (AMD EPYC, Intel Xeon).", "HSE06 single point in our DFT code, 3 runs (166 atoms): 586 to 864 s each on 16 vCPUs (AMD EPYC, Intel Xeon)."]}